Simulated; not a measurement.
{"formula": "BaCa2SbAs", "space_group": "P4mm", "property": "infrared spectrum", "method": {"name": "r²SCAN+rVV10, from the harmonic vibrations at Γ and the Born charges, with the response to a field in r²SCAN", "program": "dft", "known_error": "In our tests of r²SCAN on 200 measured infrared and Raman lines of 41 crystals, half of the frequencies were within 1.6% and nine in ten within 7%, soft ones worst, but no intensity was compared with a measurement."}, "notes": ["By symmetry, the optical modes are B1, seen in Raman spectra alone; and 3A1 + 4E, seen in both Raman and infrared spectra.", "Only a few kinds of bond are examined in naming a mode's motion, so it may also stretch others.", "The lines are at their harmonic, transverse frequencies. Stability away from Γ wasn't calculated. Intensities are areas, averaged over directions and for a mole of the formula as it's written. A relative one has the largest as 100, and is null where symmetry forbids the line. Brackets give the direction of the field that is absorbed. Only the main shares of the kinetic energy are given.", "The values leave out spin–orbit coupling.", "The remaining notes are on the crystal's structure and ground state.", "The gap in r²SCAN+rVV10 is typically 20 to 30% too narrow, by our tests."], "caution": "Some of these results are doubtful; see the notes after them.", "values": {"infrared_active_lines": 7, "strongest_line_cm-1": 158, "its_intensity_km_per_mol": 381, "total_intensity_km_per_mol": 1097, "highest_polar_longitudinal_frequency_cm-1": 286, "lines": [{"frequency_cm-1": 51, "symmetry": "E (⊥ c)", "relative_intensity": 26, "raman_active": true, "kinetic_energy": "Ba 66%, Sb 16%"}, {"frequency_cm-1": 92, "symmetry": "A1 (∥ c)", "relative_intensity": 12, "raman_active": true, "kinetic_energy": "Sb 62%, Ba 34%"}, {"frequency_cm-1": 95, "symmetry": "E (⊥ c)", "relative_intensity": 6, "raman_active": true, "kinetic_energy": "Sb 47%, As 40%"}, {"frequency_cm-1": 126, "symmetry": "B1", "relative_intensity": null, "raman_active": true, "kinetic_energy": "Ca 100%"}, {"frequency_cm-1": 141, "symmetry": "A1 (∥ c)", "relative_intensity": 27, "raman_active": true, "kinetic_energy": "As 58%, Ba 30%"}, {"frequency_cm-1": 158, "symmetry": "E (⊥ c)", "relative_intensity": 100, "raman_active": true, "kinetic_energy": "Ca 81%"}, {"frequency_cm-1": 182, "symmetry": "A1 (∥ c)", "relative_intensity": 36, "raman_active": true, "kinetic_energy": "Ca 74%, As 20%"}, {"frequency_cm-1": 273, "symmetry": "E (⊥ c)", "relative_intensity": 81, "raman_active": true, "kinetic_energy": "Ca 77%, As 23%", "motion": "stretches Ca–As"}]}, "structure": {"cell": {"a": 5.238, "c": 7.179}, "sites": [["Ba", "1a", 0, 0, 0], ["Ca", "2c", 0.5, 0, 0.4251], ["Sb", "1b", 0.5, 0.5, 0.1576], ["As", "1a", 0, 0, 0.5666]], "relaxed_in": "r²SCAN+rVV10", "starting_structure": "a calculated one from the Alexandria database"}, "ground_state": {"method": "r²SCAN+rVV10", "program": "dft", "energy_above_hull_meV_per_atom": 120, "magnetic_order": "none"}, "notes_on_the_results": {"notes": ["The second strongest line, at 273 cm⁻¹, is 81% as strong as the strongest, so a small error could make them change places.", "The Born charges, as means over directions and each element's atoms, are 2.45 for Ba, 1.65 for Ca, −2.78 for Sb and −2.98 for As. A line's dipole needn't follow from the mean Born charges, since their principal values run from 1.08 to 2.08 for Ca and from −3.22 to −1.88 for Sb."]}, "run_times": {"this_property": ["r²SCAN+rVV10 finite-difference Γ-point phonons with their ground state (5 atoms, 72 k-points): 39 s on 16 vCPUs (Intel Xeon).", "r²SCAN DFPT permittivity and Born charges with their ground state (5 atoms, 72 k-points, 250-point k-mesh for the density and further k-points of its own for the field's response): 58 s on 4 vCPUs (Intel Xeon).", "Together these used 14 vCPU-minutes."]}}